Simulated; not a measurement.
{"material": "amorphous In₅₀Ga₃₁W₁₉ oxide", "nominal_atomic_percent": {"Ga": 11.13, "In": 17.95, "O": 64.09, "W": 6.82}, "how_its_cells_were_made": "The learned potential PET-MAD-S 1.6 cooled 6 melts of about 102 atoms (starting temperature 2900 to 3600 K) at 64 to 80 K/ps, with its pressure corrected to DFT's, to 45% of their starting temperature, and then to 300 K in a few ps. VASP, in r²SCAN+rVV10 without spin, then relaxed each glass's atoms and volume at 0 K. Springs kept the hot anions from pairing. So fast a quench leaves more disorder than a real glass has, and the composition may really crystallise or unmix.", "cell": "Number 2 of 6. One cell's values scatter about the glass's.", "atoms_in_the_cell": {"Ga": 11, "In": 19, "O": 66, "W": 7}, "structure": {"method": "A learned potential's quench, last relaxed in r²SCAN+rVV10 by our DFT code.", "cubic_cell_side_angstrom": 11.016, "positions_angstrom": {"Ga": [[3.07, 8.96, 5.12], [8.92, 1.71, 2.17], [0.55, 2.97, 3.53], [7.13, 0.69, 9.58], [0.89, 6.78, 1.31], [3.91, 3.05, 2.7], [3.79, 4.9, 7.32], [10.03, 6.12, 10.05], [0.11, 7.48, 4.52], [8.94, 4.35, 1.46], [2.14, 10.86, 7.79]], "In": [[10.97, 9.04, 10.11], [5.74, 4.46, 4.83], [4.95, 2.12, 7.88], [6.2, 3.6, 0.0], [1.79, 4.25, 9.72], [0.22, 4.94, 6.63], [6.8, 5.37, 8.18], [5.0, 9.6, 8.07], [7.68, 8.39, 10.19], [6.6, 10.23, 1.69], [8.73, 10.9, 7.39], [9.33, 7.71, 7.46], [8.64, 10.52, 4.24], [5.91, 6.44, 1.95], [2.85, 9.51, 1.49], [8.87, 7.61, 2.16], [3.89, 1.15, 10.95], [9.25, 3.26, 9.16], [1.79, 7.77, 7.73]], "O": [[7.79, 4.09, 4.62], [0.55, 1.06, 3.57], [8.3, 6.63, 8.97], [10.2, 6.67, 5.92], [6.15, 6.61, 4.16], [3.32, 3.41, 8.3], [7.91, 1.66, 6.32], [1.0, 9.58, 8.38], [6.57, 10.96, 7.95], [1.25, 5.75, 4.71], [10.45, 9.31, 3.96], [9.57, 7.72, 0.14], [7.16, 3.63, 9.17], [3.49, 7.32, 4.36], [3.73, 0.32, 8.65], [3.26, 5.49, 10.46], [2.23, 3.69, 3.31], [0.91, 1.15, 8.64], [5.62, 8.56, 6.15], [8.25, 9.13, 6.1], [5.66, 3.99, 6.89], [5.89, 5.71, 10.97], [5.64, 1.75, 9.9], [9.02, 4.75, 10.71], [1.27, 8.44, 0.7], [1.81, 0.17, 5.94], [0.02, 4.29, 8.62], [3.71, 4.86, 5.42], [3.28, 9.2, 6.98], [7.77, 2.85, 1.28], [2.34, 6.23, 2.25], [1.99, 9.75, 3.52], [7.5, 6.51, 6.42], [7.23, 10.39, 10.76], [10.62, 10.88, 10.94], [10.71, 6.9, 2.79], [4.3, 7.64, 0.91], [9.1, 9.33, 8.78], [2.11, 0.08, 0.24], [3.11, 7.99, 9.46], [8.98, 1.68, 4.04], [2.07, 5.74, 7.48], [8.63, 10.92, 2.12], [10.96, 7.2, 8.79], [5.35, 2.64, 3.91], [3.48, 1.2, 3.22], [10.76, 3.36, 5.19], [8.77, 1.26, 8.98], [4.37, 10.01, 4.38], [4.59, 2.81, 1.04], [10.2, 3.21, 2.29], [5.73, 8.21, 9.46], [4.83, 6.07, 8.38], [7.98, 5.7, 2.22], [4.53, 4.97, 2.96], [4.68, 1.13, 6.05], [1.25, 8.5, 5.61], [10.54, 2.48, 10.76], [2.13, 2.49, 10.8], [10.2, 0.0, 5.78], [0.53, 5.57, 0.03], [9.08, 3.95, 7.02], [7.75, 8.59, 3.75], [6.53, 0.2, 3.69], [4.61, 10.57, 1.2], [7.02, 8.18, 1.28]], "W": [[2.86, 5.71, 3.88], [4.86, 0.75, 4.32], [6.95, 7.81, 5.32], [0.71, 1.2, 10.42], [0.7, 10.62, 4.62], [4.32, 6.91, 10.21], [8.81, 2.94, 5.48]]}}, "density": {"method": "The volume that VASP's r²SCAN+rVV10 gave after the learned potential's quench.", "known_error": "It was 4% from the measured density (root mean square) in 45 oxide glasses and dense films.", "g_per_cm3": 6.57}, "thermal_conductivity": {"method": "Calculated by the harmonic theory of Allen and Feldman, in r²SCAN+rVV10 without spin, by our plane-wave PAW DFT code. That relaxed the cell's atoms again at its volume, to 0.003 eV/Å, and found its force constants by perturbation theory, at 500 eV and Γ. They were interpolated to 4×4×4 wavevectors, with the long-ranged forces of the Born charges. A mode's diffusivity sums its couplings to the others by the heat flux, and we gave that sum's delta function a Gaussian's standard deviation of 1 meV, which is four spacings of the lower half of the modes. The modes have Bose–Einstein statistics, and the structure is frozen at every temperature. Anharmonicity, the long free paths of sound waves, any electrons' heat and a film's interfaces are left out.", "known_error": "It usually reads low, and it failed its check on films. For about 55 bulk oxide glasses at room temperature, it gave a median 0.8 of the measured value, and 0.65 to 1.1 for eight in ten. About a quarter of those were measured as diffusivities, which we multiplied by our own heat capacities. For 19 oxide and nitride films the median was 0.8 too, but that range was 0.5 to 1.6, and it predicted the changes between one laboratory's films no better than assuming none. In–Zn and In–Ga–Zn oxides read 0.45 to 0.75, and no oxide of Hf or Zr could be checked. Other temperatures are nearly unchecked, and the cold values can be much lower still, as Si₃N₄'s was at 100 K.", "at_300_k_w_per_m_k": 0.715, "along_x_y_and_z_at_300_k_w_per_m_k": [0.767, 0.684, 0.695], "by_temperature_w_per_m_k": {"100 K": 0.408, "150 K": 0.532, "200 K": 0.616, "250 K": 0.674, "300 K": 0.715, "400 K": 0.766, "500 K": 0.794, "600 K": 0.811}}, "dielectric_response": {"method": "Perturbation theory in r²SCAN+rVV10 by our DFT code, on a shifted 2×2×2 mesh, with the ions' part from the harmonic modes at Γ. One soft mode can dominate that part in a cell.", "known_error": "These weren't themselves checked against measurements. In 356 oxide cells both constants were a median 2% above those of a method in VASP, whose static constant erred by about 25% against measured oxides. That one was 1.6 to 1.8 times too high for five of nine films with much La or Zr, and only 0.4 to 0.6 of the four highest measured constants, those of Nb₂O₅, SrTa₂O₆, LaLuO₃ and a bismuth borate.", "electronic_dielectric_constant": 4.16, "static_dielectric_constant": 15.3, "mean_born_charges_e": {"Ga": 3.1, "In": 3.45, "O": -2.12, "W": 5.72}}, "run_times": ["r²SCAN+rVV10 relaxation, perturbation theory with a field and Allen–Feldman sums in our DFT code (103 atoms): 614 s on 16 vCPUs (AMD EPYC)."]}